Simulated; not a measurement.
{"formula": "CaC2", "space_group": "I4/mmm", "property": "relaxed structure and ground state", "method": {"name": "vdW-DF3-opt2", "program": "VASP 6.6.1", "in_general": "The crystal is relaxed with density functional theory in VASP, a plane-wave PAW code, using vdW-DF3-opt2, a nonlocal van der Waals functional, with spin. DFT starts from a learned potential's guess (PET-MAD or PET-OMat) where that lies near the starting structure, and from the starting structure too where the guess goes far. A few collinear magnetic orders are tried wherever a moment survives, and the relaxation keeps the starting symmetry unless such an order lowers it. All this is at 0 K, for perfectly ordered crystals, without zero-point energy, spin–orbit coupling or a Hubbard U. VASP gives the energies, forces and stresses, and our own optimiser moves the atoms and the cell, with the stress corrected for the finite cutoff."}, "structure": {"cell": {"a": 3.828, "c": 6.356}, "sites": [["Ca", "2a", 0, 0, 0], ["C", "4e", 0, 0, 0.401]], "relaxed_in": "vdW-DF3-opt2", "starting_structure": "a calculated one from the Materials Project", "before_relaxation": {"space_group": "I4/mmm", "cell": {"a": 3.869, "c": 6.404}, "sites": [["Ca", "2a", 0, 0, 0], ["C", "4e", 0, 0, 0.4021]]}}, "values": {"volume_Å3_per_atom": 15.52, "density_g_per_cm3": 2.29, "formation_energy_eV_per_atom": -0.073, "band_gap_eV": 1.2, "least_direct_gap_eV": 2.28, "magnetic_order": "none"}, "notes_on_the_results": {"notes": ["Relaxed CaC₂: space group I4/mmm, 3 atoms in the primitive cell, 15.52 Å³ per atom, 2.29 g/cm³", "Neighbours: Ca has 10 C (2 at 2.55 and 8 at 2.78 Å). C has 1 C at 1.26 Å and 5 Ca (1 at 2.55 and 4 at 2.78 Å). The shortest Ca–Ca distance is 3.83 Å.", "Formation energy: −0.073 eV per atom, from fcc Ca (space group Fm-3m) and graphite (space group P6_3/mmc).", "Magnetism: no moments survive from a start with parallel spins.", "Band gap (vdW-DF3-opt2): 1.20 eV, indirect, from a point near k = (0, 0, 0.92) to the zone-boundary point k = (0.5, 0.5, 0). The least direct gap is 2.28 eV, at the zone-boundary point k = (0.5, 0.5, 0). Here k is in the reciprocal axes of the conventional cell."]}, "run_times": {"this_calculation": ["VASP, vdW-DF3-opt2 single point, 2 runs (3 atoms): 22 s (5×5×5 k-mesh, spin-polarised, light settings) and 24 s (432 k-points) on 16 vCPUs (AMD EPYC).", "The learned potential PET-OMat, finite-difference Hessian to precondition DFT's relaxation (3 atoms): 13 s on 4 vCPUs (AMD EPYC).", "VASP, vdW-DF3-opt2 relaxation (3 atoms, 5×5×5 k-mesh, 4 steps): 30 s on 16 vCPUs (Intel Xeon).", "VASP, vdW-DF3-opt2 single point with band energies (3 atoms, 200 k-points, bands at 121 k-points): 23 s on 16 vCPUs (Intel Xeon).", "Together these used 27 vCPU-minutes."]}}